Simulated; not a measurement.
{"formula": "BaSnOS", "space_group": "Pbcm", "property": "band gap", "method": {"name": "HSE06, without phonons or spin–orbit coupling, but for the values that name the coupling", "program": "dft", "known_error": "In our tests on 150 semiconductors to which it gave 1 to 4 eV, HSE06 missed the measured gap by 0.3 eV on average, and was up to about 1 eV too narrow in ionic ones."}, "notes": ["HSE06's band edges were sought on its k-mesh, at points where the ground state's bands lie at or near their edges, and where its own levels pointed to a narrower gap. So a place that symmetry doesn't fix is usually taken from those bands, and is only rough.", "The change that spin–orbit coupling makes to the gap is from HSE06 made self-consistent with it.", "Coordinates of k are in the reciprocal axes of the conventional cell."], "structure": {"cell": {"a": 5.634, "b": 12.519, "c": 5.863}, "sites": [["Ba", "4d", 0.1821, 0.1056, 0.25], ["Sn", "4d", 0.4049, 0.8324, 0.25], ["O", "4c", 0.4057, 0.25, 0], ["S", "4d", 0.3052, 0.4883, 0.25]], "relaxed_in": "r²SCAN+rVV10", "starting_structure": "a calculated one from the Open Quantum Materials Database"}, "values": {"band_gap_eV": 3.4, "gap_type": "indirect, but nearly direct", "valence_top_at": "near k = (0.39, 0, 0)", "conduction_bottom_at": "zone-boundary point k = (0.5, 0, 0)", "least_direct_gap_eV": 3.41, "least_direct_gap_at": "zone-boundary point k = (0.5, 0, 0)", "band_gap_with_spin_orbit_eV": 3.39, "least_direct_gap_with_spin_orbit_eV": 3.4}, "ground_state": {"method": "r²SCAN+rVV10", "program": "dft", "energy_above_hull_meV_per_atom": 65, "band_gap_eV": 2.92, "band_gap_with_spin_orbit_eV": 2.91, "magnetic_order": "none"}, "notes_on_the_results": {"notes": ["At their nearest, the two edges' k-points lie 0.12 Å⁻¹ apart.", "The remaining notes are on the crystal's structure and ground state.", "The crystal's relaxation began in space group Pbca with 32 atoms in the primitive cell, and ended within 0.03 Å of the higher symmetry of space group Pbcm."]}, "run_times": {"this_property": ["HSE06 single point with band energies, 2 runs (16 atoms): 12 s (8 k-points, bands at 1 k-point) and 26 s (24 k-points, bands at 6 k-points) on 16 vCPUs (AMD EPYC).", "HSE06+SOC single point with band energies (16 atoms, 8 k-points, bands at 1 k-point): 54 s on 16 vCPUs (AMD EPYC).", "Together these used 25 vCPU-minutes."]}}